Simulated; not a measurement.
{"material": "amorphous Hf₀.₉La₀.₁O₁.₆₇N₀.₁₉ on 3C-SiC", "family": "amorphous insulators on silicon, germanium and other cubic channels", "design": {"channel": "3C-SiC", "host": "Hf", "guest": "La", "share": 0.1, "nitrogen": 0.1}, "what": "one periodic stack of amorphous Hf₀.₉La₀.₁O₁.₆₇N₀.₁₉ and 3C-SiC(001), with two interfaces", "formula": "Hf25La3C60N7O64Si70", "method": "A stack is periodic, with two abrupt interfaces on 3C-SiC(001), and has no native oxide, interlayer, hydrogen or fixed charge. Both of the channel's faces end in Si. The insulator has just enough extra anions to take the electrons of the faces' cut bonds. The insulator was melted and quenched between the faces by the learned potential PET-MAD, with every mass set to 25 u, under restraints that keep the channel whole, its back bonds free of anions, the anions apart and the film unpolarised. Then r²SCAN relaxed it for up to about eight steps at one k-point, with the channel's inner planes held, and lined up the two sides by the potentials at their atoms. The insulator's edges are medians over 6 cells of the glass alone, which PET-MAD quenched and r²SCAN relaxed. They are from PBE0 with 1/ε∞ of exact exchange, in one snapshot of PET-MAD's zero-point and 300 K vibrations. The channel's edges are HSE06's at r²SCAN's lattice, with the valence edge raised as spin–orbit coupling raises r²SCAN's. The code is our DFT code, but for the channel's lattice and spin–orbit shift and the glass's ε∞, which are VASP's.", "check_against_measurements": {"summary": "This method failed its check, against internal photoemission from one group on 12 channels and photoemission from seven groups on silicon. Between channels, a change in the insulator's conduction edge over the channel's valence edge was 0.68 eV off (root mean square), where 0.5 was allowed and predicting no change gives 0.70. A change of insulator was 0.69 eV off for electrons, against 0.64, and 0.87 for holes, against 0.92. Without silica, both were about twice as far off as predicting no change. Against internal photoemission, the conduction edges of insulators other than silica lay 0.5 eV too low on silicon, on average, and 0.5 eV too high on germanium. Barriers for holes were 0.7 eV too high on average, and Al₂O₃'s and HfO₂'s on silicon 0.9 to 2.3 eV too high. Nine of the alloy channels weren't compared, SiGe among them. The channel's gap, which the barrier for electrons subtracts, is unchecked, as are the density, the permittivity and the bonds.", "properties": {}}, "caveats": ["The potential feels no long-range field, and it sets where the ions near the interface end up, and so the interface's dipole. Melting eight pairs again in r²SCAN moved their mean barriers by up to 0.7 eV, and the standard errors leave that out.", "A stack has a gap if r²SCAN gives it over 0.3 eV at its one k-point. The others are averaged in, and the mean is unsound if they are the majority.", "By our own rule, a cell is partly crystallised if its cations' strongest Bragg peak is over half a perfect crystal's. Glassy ones have 0.15 to 0.4 of it, and some lie between.", "The hybrid's gaps of these glasses can miss those of real films by about 2 eV either way. Silica's is 9.9 eV against a measured 8.9 (Afanas'ev and Stesmans, 2000)."], "this_stack": {"electron_barrier_ev": 2.163, "hole_barrier_ev": 0.722, "r2scan_gap_at_one_k_point_ev": 2.245}, "mean_of_all_stacks": {"electron_barrier_ev": 2.077, "hole_barrier_ev": 0.805, "percent_with_a_gap": 100.0}, "partly_crystallised": false, "strongest_bragg_peak_of_the_cations": 0.393, "mean_atom_of_the_channel_faces": {"bonds_to_insulator_anions": 2.0, "bonds_to_insulator_cations": 0.0, "bonds_along_the_face": 0.0, "share_with_under_four_bonds": 0.0}, "largest_force_left_ev_angstrom": 0.088, "quench_ps": 13.8, "structure_from_learned_potential": {"lattice_angstrom": [[8.708, 4.354, 0.0], [-4.354, 8.708, 0.0], [0.0, 0.0, 29.375]], "sites_fractional": [["Si", 0.9926, 0.001, 0.4432], ["Si", 0.2749, 0.0973, 0.4443], ["Si", 0.2172, 0.4092, 0.4439], ["Si", 0.483, 0.4977, 0.4459], ["Si", 0.4191, 0.8068, 0.4409], ["Si", 0.7008, 0.9017, 0.4433], ["Si", 0.5615, 0.19, 0.4494], ["Si", 0.9265, 0.3155, 0.4493], ["Si", 0.7661, 0.5988, 0.4463], ["Si", 0.132, 0.711, 0.4476], ["C", 0.2463, 0.2515, 0.4067], ["C", 0.346, 0.9516, 0.4072], ["C", 0.4519, 0.6511, 0.4062], ["C", 0.5408, 0.345, 0.4099], ["C", 0.6439, 0.0535, 0.4098], ["C", 0.7465, 0.7503, 0.407], ["C", 0.8489, 0.4539, 0.4123], ["C", 0.9443, 0.1563, 0.4096], ["C", 0.0511, 0.848, 0.4101], ["C", 0.154, 0.5587, 0.4086], ["Si", 0.0973, 0.2018, 0.3706], ["Si", 0.1995, 0.8991, 0.3701], ["Si", 0.3018, 0.6022, 0.3699], ["Si", 0.3972, 0.298, 0.3704], ["Si", 0.4977, 0.0016, 0.3704], ["Si", 0.5996, 0.6998, 0.3693], ["Si", 0.6967, 0.3965, 0.3731], ["Si", 0.7953, 0.1042, 0.372], ["Si", 0.9, 0.797, 0.3713], ["Si", 1.0, 0.5043, 0.3723], ["C", 0.15, 0.05, 0.3335], ["C", 0.45, 0.15, 0.3335], ["C", 0.35, 0.45, 0.3335], ["C", 0.65, 0.55, 0.3335], ["C", 0.55, 0.85, 0.3335], ["C", 0.85, 0.95, 0.3335], ["C", 0.75, 0.25, 0.3335], ["C", 0.05, 0.35, 0.3335], ["C", 0.95, 0.65, 0.3335], ["C", 0.25, 0.75, 0.3335], ["Si", 0.0, 0.0, 0.2964], ["Si", 0.3, 0.1, 0.2964], ["Si", 0.2, 0.4, 0.2964], ["Si", 0.5, 0.5, 0.2964], ["Si", 0.4, 0.8, 0.2964], ["Si", 0.7, 0.9, 0.2964], ["Si", 0.6, 0.2, 0.2964], ["Si", 0.9, 0.3, 0.2964], ["Si", 0.8, 0.6, 0.2964], ["Si", 0.1, 0.7, 0.2964], ["C", 0.25, 0.25, 0.2594], ["C", 0.35, 0.95, 0.2594], ["C", 0.45, 0.65, 0.2594], ["C", 0.55, 0.35, 0.2594], ["C", 0.65, 0.05, 0.2594], ["C", 0.75, 0.75, 0.2594], ["C", 0.85, 0.45, 0.2594], ["C", 0.95, 0.15, 0.2594], ["C", 0.05, 0.85, 0.2594], ["C", 0.15, 0.55, 0.2594], ["Si", 0.1, 0.2, 0.2223], ["Si", 0.2, 0.9, 0.2223], ["Si", 0.3, 0.6, 0.2223], ["Si", 0.4, 0.3, 0.2223], ["Si", 0.5, 1.0, 0.2223], ["Si", 0.6, 0.7, 0.2223], ["Si", 0.7, 0.4, 0.2223], ["Si", 0.8, 0.1, 0.2223], ["Si", 0.9, 0.8, 0.2223], ["Si", 1.0, 0.5, 0.2223], ["C", 0.15, 0.05, 0.1853], ["C", 0.45, 0.15, 0.1853], ["C", 0.35, 0.45, 0.1853], ["C", 0.65, 0.55, 0.1853], ["C", 0.55, 0.85, 0.1853], ["C", 0.85, 0.95, 0.1853], ["C", 0.75, 0.25, 0.1853], ["C", 0.05, 0.35, 0.1853], ["C", 0.95, 0.65, 0.1853], ["C", 0.25, 0.75, 0.1853], ["Si", 0.0, 0.0, 0.1482], ["Si", 0.3, 0.1, 0.1482], ["Si", 0.2, 0.4, 0.1482], ["Si", 0.5, 0.5, 0.1482], ["Si", 0.4, 0.8, 0.1482], ["Si", 0.7, 0.9, 0.1482], ["Si", 0.6, 0.2, 0.1482], ["Si", 0.9, 0.3, 0.1482], ["Si", 0.8, 0.6, 0.1482], ["Si", 0.1, 0.7, 0.1482], ["C", 0.25, 0.25, 0.1112], ["C", 0.35, 0.95, 0.1112], ["C", 0.45, 0.65, 0.1112], ["C", 0.55, 0.35, 0.1112], ["C", 0.65, 0.05, 0.1112], ["C", 0.75, 0.75, 0.1112], ["C", 0.85, 0.45, 0.1112], ["C", 0.95, 0.15, 0.1112], ["C", 0.05, 0.85, 0.1112], ["C", 0.15, 0.55, 0.1112], ["Si", 0.0983, 0.2031, 0.0753], ["Si", 0.1992, 0.9036, 0.0751], ["Si", 0.3036, 0.6025, 0.0737], ["Si", 0.4016, 0.3003, 0.0756], ["Si", 0.4995, 0.9968, 0.0749], ["Si", 0.5972, 0.6959, 0.0726], ["Si", 0.7013, 0.3966, 0.0748], ["Si", 0.802, 0.0953, 0.0748], ["Si", 0.9002, 0.799, 0.0742], ["Si", 0.9995, 0.502, 0.0747], ["C", 0.148, 0.0555, 0.0381], ["C", 0.4503, 0.1485, 0.0395], ["C", 0.3559, 0.4503, 0.0369], ["C", 0.6508, 0.5426, 0.0364], ["C", 0.545, 0.8477, 0.0346], ["C", 0.8503, 0.9456, 0.0365], ["C", 0.7535, 0.2439, 0.0387], ["C", 0.0494, 0.3536, 0.0375], ["C", 0.9517, 0.6501, 0.0362], ["C", 0.251, 0.7567, 0.0366], ["Si", 0.9996, 0.0033, 0.0017], ["Si", 0.2951, 0.1215, 0.0045], ["Si", 0.2008, 0.4058, 0.0041], ["Si", 0.5144, 0.4659, 0.9988], ["Si", 0.3869, 0.829, 0.9983], ["Si", 0.7021, 0.8868, 0.9988], ["Si", 0.607, 0.1797, 0.0043], ["Si", 0.8992, 0.2989, 0.002], ["Si", 0.7997, 0.5996, 0.0002], ["Si", 0.1008, 0.7065, 0.0016], ["O", 0.6479, 0.4006, 0.5645], ["Hf", 0.2711, 0.9157, 0.9025], ["N", 0.342, 0.4687, 0.4795], ["O", 0.9346, 0.1821, 0.8422], ["O", 0.8935, 0.265, 0.7427], ["O", 0.1998, 0.9396, 0.6756], ["O", 0.1817, 0.1159, 0.7931], ["O", 0.5851, 0.1485, 0.8043], ["O", 0.2498, 0.2636, 0.9768], ["O", 0.1813, 0.4394, 0.8841], ["N", 0.7443, 0.7397, 0.969], ["O", 0.9508, 0.1512, 0.9764], ["Hf", 0.1348, 0.2441, 0.8461], ["O", 0.9739, 0.9559, 0.5637], ["O", 0.0788, 0.3609, 0.47], ["N", 0.1858, 0.1046, 0.5796], ["N", 0.6516, 0.1421, 0.6441], ["O", 0.475, 0.917, 0.6443], ["Hf", 0.7477, 0.7841, 0.7701], ["Hf", 0.6028, 0.1847, 0.563], ["O", 0.0869, 0.7157, 0.5852], ["La", 0.6982, 0.6276, 0.8905], ["O", 0.3643, 0.2704, 0.8272], ["Hf", 0.8536, 0.3978, 0.5651], ["La", 0.1192, 0.1386, 0.7163], ["O", 0.5883, 0.662, 0.632], ["Hf", 0.5018, 0.5013, 0.5966], ["O", 0.9333, 0.1289, 0.6637], ["O", 0.4106, 0.9333, 0.8552], ["Hf", 0.524, 0.8339, 0.5853], ["Hf", 0.3187, 0.573, 0.9102], ["O", 0.0544, 0.3406, 0.5669], ["Hf", 0.2588, 0.6565, 0.542], ["O", 0.9077, 0.6614, 0.7999], ["O", 0.2296, 0.6193, 0.7929], ["O", 0.3461, 0.6714, 0.6965], ["O", 0.3068, 0.831, 0.5755], ["O", 0.8191, 0.9737, 0.7727], ["O", 0.3489, 0.8729, 0.773], ["O", 0.4413, 0.2756, 0.5987], ["O", 0.4996, 0.4395, 0.6649], ["O", 0.5836, 0.8081, 0.7259], ["O", 0.7259, 0.3925, 0.8036], ["Hf", 0.3861, 0.8829, 0.7021], ["O", 0.2886, 0.5024, 0.5883], ["O", 0.4119, 0.1406, 0.472], ["Hf", 0.403, 0.7224, 0.817], ["O", 0.0613, 0.8573, 0.9741], ["Hf", 0.3883, 0.0693, 0.7996], ["Hf", 0.7941, 0.1666, 0.796], ["O", 0.8478, 0.9472, 0.4724], ["O", 0.4893, 0.5435, 0.9518], ["O", 0.2493, 0.2647, 0.6647], ["O", 0.8499, 0.4025, 0.6367], ["O", 0.6252, 0.7579, 0.8232], ["O", 0.6514, 0.039, 0.9757], ["O", 0.4022, 0.0863, 0.7258], ["O", 0.0589, 0.5066, 0.7171], ["Hf", 0.1454, 0.9156, 0.6087], ["O", 0.6378, 0.2114, 0.4966], ["N", 0.7728, 0.604, 0.7215], ["O", 0.5612, 0.3158, 0.9763], ["O", 0.1791, 0.0908, 0.8913], ["O", 0.8475, 0.4454, 0.9758], ["O", 0.7389, 0.8495, 0.579], ["Hf", 0.258, 0.5267, 0.7347], ["O", 0.0439, 0.4159, 0.8091], ["O", 0.1639, 0.557, 0.975], ["O", 0.2867, 0.7627, 0.4728], ["Hf", 0.8197, 0.0056, 0.6191], ["N", 0.1264, 0.057, 0.4772], ["La", 0.9418, 0.6283, 0.655], ["Hf", 0.468, 0.2339, 0.6776], ["O", 0.4732, 0.6548, 0.55], ["O", 0.6268, 0.5389, 0.4704], ["Hf", 0.5156, 0.3585, 0.7867], ["Hf", 0.7857, 0.2628, 0.6791], ["O", 0.352, 0.346, 0.7399], ["O", 0.5587, 0.8507, 0.4705], ["O", 0.339, 0.987, 0.9732], ["Hf", 0.9085, 0.7579, 0.5434], ["O", 0.3691, 0.7644, 0.9476], ["O", 0.5234, 0.0091, 0.5538], ["O", 0.9461, 0.8638, 0.6467], ["O", 0.4838, 0.5638, 0.7673], ["Hf", 0.2329, 0.2946, 0.5995], ["Hf", 0.0297, 0.1417, 0.5364], ["Hf", 0.8884, 0.4772, 0.7648], ["O", 0.8234, 0.1683, 0.5727], ["Hf", 0.5731, 0.6129, 0.6993], ["O", 0.4612, 0.5674, 0.8626], ["Hf", 0.0652, 0.5934, 0.8461], ["O", 0.8329, 0.6628, 0.4907], ["N", 0.2207, 0.7287, 0.8741], ["O", 0.873, 0.2949, 0.5013], ["O", 0.6173, 0.2898, 0.7256], ["O", 0.9177, 0.6041, 0.8907], ["O", 0.8587, 0.595, 0.579], ["O", 0.0796, 0.6837, 0.5002]]}, "structure_after_r2scan": {"lattice_angstrom": [[8.708, 4.354, 0.0], [-4.354, 8.708, 0.0], [0.0, 0.0, 29.375]], "sites_fractional": [["Si", 0.9945, 0.0, 0.4416], ["Si", 0.278, 0.0964, 0.4431], ["Si", 0.2173, 0.4093, 0.4425], ["Si", 0.486, 0.4978, 0.4449], ["Si", 0.4187, 0.8061, 0.4397], ["Si", 0.7025, 0.9012, 0.4422], ["Si", 0.5653, 0.1881, 0.4491], ["Si", 0.9287, 0.3107, 0.4488], ["Si", 0.7704, 0.5993, 0.4453], ["Si", 0.134, 0.7071, 0.447], ["C", 0.2477, 0.2512, 0.4061], ["C", 0.347, 0.951, 0.4062], ["C", 0.4529, 0.6505, 0.4054], ["C", 0.5428, 0.3438, 0.4098], ["C", 0.6451, 0.0532, 0.409], ["C", 0.7479, 0.7498, 0.4061], ["C", 0.8503, 0.4517, 0.4121], ["C", 0.9464, 0.1555, 0.4083], ["C", 0.0523, 0.8454, 0.4095], ["C", 0.1555, 0.5579, 0.4073], ["Si", 0.0981, 0.2021, 0.3704], ["Si", 0.1999, 0.8984, 0.3701], ["Si", 0.3027, 0.6024, 0.3695], ["Si", 0.3986, 0.2976, 0.3705], ["Si", 0.4986, 0.0018, 0.3702], ["Si", 0.6005, 0.6997, 0.3692], ["Si", 0.6978, 0.3966, 0.3733], ["Si", 0.7964, 0.104, 0.3717], ["Si", 0.9008, 0.7966, 0.3711], ["Si", 0.0008, 0.5033, 0.3723], ["C", 0.15, 0.05, 0.3335], ["C", 0.45, 0.15, 0.3335], ["C", 0.35, 0.45, 0.3335], ["C", 0.65, 0.55, 0.3335], ["C", 0.55, 0.85, 0.3335], ["C", 0.85, 0.95, 0.3335], ["C", 0.75, 0.25, 0.3335], ["C", 0.05, 0.35, 0.3335], ["C", 0.95, 0.65, 0.3335], ["C", 0.25, 0.75, 0.3335], ["Si", 0.0, 0.0, 0.2964], ["Si", 0.3, 0.1, 0.2964], ["Si", 0.2, 0.4, 0.2964], ["Si", 0.5, 0.5, 0.2964], ["Si", 0.4, 0.8, 0.2964], ["Si", 0.7, 0.9, 0.2964], ["Si", 0.6, 0.2, 0.2964], ["Si", 0.9, 0.3, 0.2964], ["Si", 0.8, 0.6, 0.2964], ["Si", 0.1, 0.7, 0.2964], ["C", 0.25, 0.25, 0.2594], ["C", 0.35, 0.95, 0.2594], ["C", 0.45, 0.65, 0.2594], ["C", 0.55, 0.35, 0.2594], ["C", 0.65, 0.05, 0.2594], ["C", 0.75, 0.75, 0.2594], ["C", 0.85, 0.45, 0.2594], ["C", 0.95, 0.15, 0.2594], ["C", 0.05, 0.85, 0.2594], ["C", 0.15, 0.55, 0.2594], ["Si", 0.1, 0.2, 0.2223], ["Si", 0.2, 0.9, 0.2223], ["Si", 0.3, 0.6, 0.2223], ["Si", 0.4, 0.3, 0.2223], ["Si", 0.5, 1.0, 0.2223], ["Si", 0.6, 0.7, 0.2223], ["Si", 0.7, 0.4, 0.2223], ["Si", 0.8, 0.1, 0.2223], ["Si", 0.9, 0.8, 0.2223], ["Si", 1.0, 0.5, 0.2223], ["C", 0.15, 0.05, 0.1853], ["C", 0.45, 0.15, 0.1853], ["C", 0.35, 0.45, 0.1853], ["C", 0.65, 0.55, 0.1853], ["C", 0.55, 0.85, 0.1853], ["C", 0.85, 0.95, 0.1853], ["C", 0.75, 0.25, 0.1853], ["C", 0.05, 0.35, 0.1853], ["C", 0.95, 0.65, 0.1853], ["C", 0.25, 0.75, 0.1853], ["Si", 0.0, 0.0, 0.1482], ["Si", 0.3, 0.1, 0.1482], ["Si", 0.2, 0.4, 0.1482], ["Si", 0.5, 0.5, 0.1482], ["Si", 0.4, 0.8, 0.1482], ["Si", 0.7, 0.9, 0.1482], ["Si", 0.6, 0.2, 0.1482], ["Si", 0.9, 0.3, 0.1482], ["Si", 0.8, 0.6, 0.1482], ["Si", 0.1, 0.7, 0.1482], ["C", 0.25, 0.25, 0.1112], ["C", 0.35, 0.95, 0.1112], ["C", 0.45, 0.65, 0.1112], ["C", 0.55, 0.35, 0.1112], ["C", 0.65, 0.05, 0.1112], ["C", 0.75, 0.75, 0.1112], ["C", 0.85, 0.45, 0.1112], ["C", 0.95, 0.15, 0.1112], ["C", 0.05, 0.85, 0.1112], ["C", 0.15, 0.55, 0.1112], ["Si", 0.0986, 0.2023, 0.0748], ["Si", 0.1995, 0.9029, 0.0746], ["Si", 0.3038, 0.6017, 0.0734], ["Si", 0.4018, 0.2997, 0.0751], ["Si", 0.4995, 0.9966, 0.0745], ["Si", 0.5978, 0.6956, 0.0726], ["Si", 0.7018, 0.396, 0.0746], ["Si", 0.8023, 0.0955, 0.0744], ["Si", 0.9007, 0.7988, 0.0738], ["Si", 0.9999, 0.5012, 0.0744], ["C", 0.1488, 0.0544, 0.0375], ["C", 0.4505, 0.1476, 0.039], ["C", 0.3564, 0.4497, 0.0362], ["C", 0.6524, 0.542, 0.0367], ["C", 0.5462, 0.8469, 0.0344], ["C", 0.851, 0.9459, 0.0362], ["C", 0.7537, 0.2436, 0.0382], ["C", 0.0496, 0.3529, 0.037], ["C", 0.953, 0.6492, 0.0362], ["C", 0.2514, 0.7556, 0.0362], ["Si", 0.0002, 0.0024, 0.001], ["Si", 0.296, 0.1192, 0.0035], ["Si", 0.2011, 0.4045, 0.0031], ["Si", 0.5177, 0.4651, 0.9989], ["Si", 0.3885, 0.8269, 0.9982], ["Si", 0.7034, 0.8866, 0.9984], ["Si", 0.6072, 0.1788, 0.0036], ["Si", 0.8995, 0.2983, 0.0012], ["Si", 0.8009, 0.5989, 0.0003], ["Si", 0.1013, 0.7053, 0.001], ["O", 0.6597, 0.3751, 0.5659], ["Hf", 0.293, 0.9045, 0.9004], ["N", 0.3434, 0.4687, 0.4777], ["O", 0.9615, 0.1657, 0.8409], ["O", 0.9177, 0.2409, 0.7419], ["O", 0.2192, 0.9076, 0.6743], ["O", 0.2077, 0.1005, 0.7922], ["O", 0.6083, 0.1281, 0.8015], ["O", 0.2501, 0.2616, 0.976], ["O", 0.2036, 0.429, 0.8829], ["N", 0.7489, 0.74, 0.9687], ["O", 0.9509, 0.1505, 0.9755], ["Hf", 0.1624, 0.2319, 0.8451], ["O", 0.9897, 0.9283, 0.5632], ["O", 0.0779, 0.3654, 0.4681], ["N", 0.1979, 0.0774, 0.5793], ["N", 0.6682, 0.1208, 0.643], ["O", 0.4938, 0.8933, 0.6422], ["Hf", 0.7738, 0.7654, 0.7672], ["Hf", 0.6137, 0.1589, 0.5631], ["O", 0.1039, 0.6864, 0.5843], ["La", 0.7178, 0.6246, 0.8911], ["O", 0.3899, 0.2536, 0.8268], ["Hf", 0.8647, 0.3686, 0.5651], ["La", 0.1344, 0.1014, 0.7165], ["O", 0.6031, 0.6362, 0.6303], ["Hf", 0.5115, 0.476, 0.5962], ["O", 0.9491, 0.0994, 0.6624], ["O", 0.4356, 0.9166, 0.854], ["Hf", 0.5371, 0.8075, 0.5834], ["Hf", 0.3348, 0.5657, 0.9098], ["O", 0.0659, 0.3107, 0.5668], ["Hf", 0.2714, 0.6285, 0.5393], ["O", 0.9358, 0.6458, 0.7955], ["O", 0.2533, 0.6012, 0.7911], ["O", 0.3668, 0.6488, 0.6954], ["O", 0.321, 0.8065, 0.5724], ["O", 0.8451, 0.9561, 0.7696], ["O", 0.375, 0.8537, 0.7716], ["O", 0.4518, 0.2472, 0.5992], ["O", 0.5082, 0.4188, 0.6643], ["O", 0.6095, 0.7852, 0.7226], ["O", 0.7521, 0.3696, 0.8014], ["Hf", 0.4087, 0.8584, 0.7006], ["O", 0.2996, 0.4715, 0.5848], ["O", 0.4144, 0.14, 0.4707], ["Hf", 0.4253, 0.7037, 0.8157], ["O", 0.0596, 0.8553, 0.9738], ["Hf", 0.4126, 0.0503, 0.7981], ["Hf", 0.8193, 0.1478, 0.7959], ["O", 0.849, 0.9505, 0.4695], ["O", 0.5017, 0.5447, 0.952], ["O", 0.2608, 0.2382, 0.666], ["O", 0.8676, 0.3741, 0.6366], ["O", 0.6499, 0.74, 0.8197], ["O", 0.6519, 0.0382, 0.9749], ["O", 0.4209, 0.0623, 0.724], ["O", 0.0836, 0.4837, 0.7153], ["Hf", 0.1629, 0.8869, 0.6075], ["O", 0.6407, 0.202, 0.4967], ["N", 0.7964, 0.5788, 0.7189], ["O", 0.5612, 0.3145, 0.9756], ["O", 0.202, 0.079, 0.8897], ["O", 0.8482, 0.4452, 0.9749], ["O", 0.7516, 0.8246, 0.5781], ["Hf", 0.2822, 0.5031, 0.734], ["O", 0.0704, 0.4001, 0.8074], ["O", 0.1643, 0.5554, 0.974], ["O", 0.2871, 0.7612, 0.4714], ["Hf", 0.8317, 0.9779, 0.619], ["N", 0.1305, 0.0542, 0.4748], ["La", 0.9635, 0.5992, 0.6535], ["Hf", 0.4831, 0.2128, 0.6777], ["O", 0.4851, 0.6272, 0.5487], ["O", 0.6306, 0.5391, 0.4687], ["Hf", 0.5408, 0.3391, 0.7861], ["Hf", 0.8042, 0.2356, 0.6792], ["O", 0.3782, 0.323, 0.7395], ["O", 0.5592, 0.8494, 0.468], ["O", 0.3417, 0.9836, 0.9727], ["Hf", 0.922, 0.7326, 0.5445], ["O", 0.3761, 0.7592, 0.9477], ["O", 0.5395, 0.9827, 0.5514], ["O", 0.9589, 0.8333, 0.6452], ["O", 0.5059, 0.5436, 0.7662], ["Hf", 0.244, 0.2656, 0.6007], ["Hf", 0.0389, 0.1158, 0.5368], ["Hf", 0.9139, 0.4566, 0.7631], ["O", 0.8344, 0.1378, 0.5706], ["Hf", 0.5954, 0.5883, 0.6976], ["O", 0.482, 0.5574, 0.8633], ["Hf", 0.0874, 0.5804, 0.8436], ["O", 0.838, 0.6685, 0.4887], ["N", 0.2403, 0.7182, 0.8713], ["O", 0.8806, 0.2764, 0.5005], ["O", 0.6372, 0.2722, 0.7237], ["O", 0.936, 0.5922, 0.8872], ["O", 0.8735, 0.5648, 0.5765], ["O", 0.0865, 0.6663, 0.4989]]}, "definitions": "The barrier for holes is the channel's valence edge less the insulator's, and that for electrons is the insulator's conduction edge less the channel's. By our own rule, the glass's valence edge passes over one filled level for every 20 anions, which in oxides usually puts it 0.2 to 0.7 eV under the highest, and with nitrogen can put it further. Its conduction edge passes over up to as many empty levels that are spread over fewer than ten atoms.", "run_times": ["r²SCAN and HSE06 on the channel's crystal in our DFT code (8 atoms): 9 s on 16 vCPUs (AMD EPYC).", "melt, quench and vibrations of the glass with PET-MAD, 6 runs (100 atoms): 1,601 to 2,308 s each on 4 vCPUs (AMD EPYC).", "r²SCAN relaxation of the glass in our DFT code, 6 runs (100 atoms): 247 to 992 s each on 16 vCPUs (Intel Xeon).", "levels of the glass in our DFT code, once with HSE06 and twice with dielectric-dependent PBE0, 6 runs (100 atoms): 444 to 2,434 s each on 16 vCPUs (AMD EPYC, Intel Xeon).", "melt and quench of the insulator on the channel with PET-MAD, 10 runs (229 atoms): 585 to 1,123 s each on 16 vCPUs (AMD EPYC, Intel Xeon).", "r²SCAN relaxation of the stack in our DFT code, 10 runs (229 atoms): 126 to 320 s each on 16 vCPUs (AMD EPYC, Intel Xeon)."]}